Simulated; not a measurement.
{"formula": "Cs3La3CeS8", "space_group": "R-3m", "property": "orbital make-up of the electronic states", "method": {"name": "r²SCAN+rVV10, with Löwdin's projections of the states", "program": "our DFT code", "known_error": "In our tests on 61 crystals, our DFT code and VASP agreed within 0.05 eV on a centre and 1 point on a share nine times in ten, but another choice of orbitals often changes a share by 10 to 60% of itself, and typically moves a centre by 0.1 eV, or by 0.3 for an early metal's d and 0.7 for a metal's p."}, "notes": ["Our DFT code projects the states on free atoms' orbitals, made orthogonal by Löwdin's method, and our own script averages over energy, so counts and shares are approximate.", "A shell's centre is the mean energy of the middle 80% of its filled states, over all its element's atoms, and its marks are the means around their 10% and 90% points. Its count includes its share of the bonds, so a formally empty shell has one too.", "Energies are from the valence-band top, and states are counted down to −12 eV, or −17 for Cs 5p, La 5d, Ce 5d and S 3p. A shell may have gaps between its marks, so its centre is a mean and needn't be a level. Weight in a distant band can pull a mark far out, and the centre too.", "The shares of the highest filled and the lowest empty state are means over any states that are degenerate with them. Those within 0.3 eV can differ, since a flatter band nearby can outweigh that state.", "The rest of the states lies in shells that aren't named, such as most elements' outer s, or in no orbital, as between the atoms. Most metals' empty p shells aren't projected on, so their neighbours' counts and shares take in part of that weight.", "The empty d shell of Cs isn't projected on, so the other atoms' shares take in part of that weight.", "The d shells of La and Ce are wide enough to take in part of the neighbours' states, so their weight in the filled states can be too high.", "The f shell of La is empty in the free atom, so its count is mixed in from other states, and its weight in the filled states depends much on the projection.", "These states are calculated without spin–orbit coupling, which would split Ce 4f and Cs 5p.", "The remaining notes are on the crystal's structure and ground state.", "r²SCAN leaves the 4f electron of trivalent Ce at the Fermi level, which can make an insulator a metal. A partly filled 4f shell has several states in r²SCAN, and a calculation can end in one that is up to 0.1 eV per atom above the lowest.", "The gap in r²SCAN+rVV10 is typically 20 to 30% too narrow, by our tests."], "caution": "The crystal's structure or ground state is in some doubt; see the notes after the results.", "structure": {"cell": {"a": 8.499, "c": 24.327}, "sites": [["Cs", "9d", 0.5, 0, 0.5], ["La", "9e", 0.5, 0, 0], ["Ce", "3a", 0, 0, 0], ["S", "6c", 0, 0, 0.2708], ["S", "18h", 0.1584, 0.8416, 0.0599]], "relaxed_in": "r²SCAN+rVV10", "starting_structure": "a calculated one from the Alexandria database"}, "values": {"filled_shells": {"Cs 5p": {"electrons_per_atom": 6.0, "centre_eV": -7.44, "lower_mark_eV": -7.8, "upper_mark_eV": -7.3}, "La 5d": {"electrons_per_atom": 1.7, "centre_eV": null, "lower_mark_eV": null, "upper_mark_eV": -0.7}, "La 4f": {"electrons_per_atom": 0.2, "centre_eV": -0.54, "lower_mark_eV": -3.6, "upper_mark_eV": -0.1}, "Ce 5d": {"electrons_per_atom": 2.1, "centre_eV": null, "lower_mark_eV": null, "upper_mark_eV": -0.9}, "Ce 4f": {"electrons_per_atom": 1.0, "centre_eV": -0.41, "lower_mark_eV": -1.1, "upper_mark_eV": -0.2}, "S 3p": {"electrons_per_atom": 4.8, "centre_eV": -0.98, "lower_mark_eV": -1.9, "upper_mark_eV": -0.2}}, "shares_within_0.3_eV_of_the_valence_band_top_percent": {"S 3p": 86, "Ce 4f": 5, "La 4f": 3, "La 5d": 1, "the rest": 3}, "shares_within_0.3_eV_of_the_conduction_band_bottom_percent": {"Ce 4f": 95, "S 3p": 3, "La 5d": 1, "the rest": 1}, "shares_of_the_highest_filled_state_percent": {"S 3p": 91, "La 4f": 5, "the rest": 3}, "shares_of_the_lowest_empty_state_percent": {"Ce 4f": 99}}, "ground_state": {"method": "r²SCAN+rVV10", "program": "our DFT code", "energy_above_hull_meV_per_atom": 29, "magnetic_order": "none"}, "notes_on_the_results": {"notes": ["Part of La 5d lies far down, among the s bands, which pull its lower mark down to −10.7 eV, and can pull its centre too, which comes out at −2.41 eV, so neither is given as a value.", "Part of Ce 5d lies far down, among the s bands, which pull its lower mark down to −10.8 eV, and can pull its centre too, which comes out at −2.71 eV, so neither is given as a value.", "The highest energy at which Cs 5p holds most of the states is −7.18 eV, and the next band begins 4.80 eV above that.", "The remaining notes are on the crystal's structure and ground state.", "Its Ce comes out tetravalent, with no moment, which is doubtful in a compound without N, O, F or Cl: in our tests Ce was trivalent in all 30 such compounds that had a gap and a measured structure, though most of their formulas ask for that. So the real crystal, if it exists, may have moments on Ce, and then a narrower gap or none, whatever the method's usual error."]}, "run_times": {"this_property": ["Our DFT code, r²SCAN+rVV10 single point with density of states (15 atoms, 4×4×4 k-mesh, 8×8×8 k-mesh for the density of states): 27 s on 16 vCPUs (AMD EPYC)."]}}